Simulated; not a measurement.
{"formula": "Y2CuGe4O12", "space_group": "P-1", "property": "lattice thermal conductivity", "of": {"temperature_K": 600}, "method": {"name": "the phonons' Boltzmann equation with three-phonon, four-phonon and isotope scattering but none by spins, and wave-like tunnelling between branches, on forces from r²SCAN", "program": "The DFT code, phono3py 4.13 and FourPhonon 1.3, with our own scripts for the force constants", "known_error": "In our test of r²SCAN near 300 K on 7 crystals with such strongly damped phonons, it was typically a factor of 1.4 from the measured value, and mostly too low. None of those was a metal or a magnet, or held hydrogen."}, "notes": ["The crystal is taken as perfectly ordered, and any mixing of its elements on one kind of site, as in a solid solution, would usually lower the conductivity, and greatly if their masses differ widely.", "The conductivity is a mean over directions, for the perfect lattice as it is at 0 K, whether or not that survives to this temperature.", "The force constants were fitted to the forces in 142 randomly displaced supercells, with Born charges found by perturbation theory with PBEsol+U, on the crystal as relaxed in that, with a U of 7 eV on Cu.", "The forces are those of the ferromagnetic state that was calculated, at 0 K. Heat that the spins carry is left out, and so is their scattering of phonons. That scattering would lower the lattice's part, above all where the spins are disordered. In our test at 300 K, MnF₂, MnO and MnTe, and NiO and Fe₂O₃ with a U, came out at 0.7 to 1.4 times their measured conductivities, but Cr₂O₃ at 3.4 times.", "The strongest bonds set the cubic forces' share, which says little of a loosely held atom.", "The carriers' medians are weighted by the heat that each mode carries, and that of the free path needn't be the product of the other two. These medians follow whichever modes still carry the heat, so more scattering can raise them.", "Branches are counted from the lowest at each wavevector.", "The phonons' mesh has 315 wavevectors, and a listed mode's share of the heat is that of all its equivalent wavevectors together. The modes nearest Γ also stand for the longer waves that the mesh misses, so their shares, and those of the lowest frequencies, depend on the mesh. The four-phonon rates are sampled at random, so the lifetime and share of a mode that is scattered mostly that way can be far off.", "Tunnelling between branches is in the conductivity, and is left out of the shares of the heat and of the medians.", "An element's sites are numbered in the order in which the structure lists them.", "The heat capacity and the diffusivity too are the vibrations' alone.", "Wavevectors q are in the reciprocal axes of the conventional cell.", "The remaining notes are on the crystal's structure and ground state.", "r²SCAN can choose the wrong magnetic order, or give one to a crystal that really has none."], "caution": "Some of these results are doubtful; see the notes after them.", "values": {"conductivity_W_per_m_K": 2.2, "isotopically_pure_conductivity_W_per_m_K": 2.2, "conductivity_in_100_nm_grains_W_per_m_K": 1.9, "frequency_below_which_heat_is_carried_in_100_nm_grains_cm-1": {"50%": 67, "90%": 271}, "percent_of_heat_by_the_lowest_three_branches_in_100_nm_grains": 61, "lattice_thermal_diffusivity_mm2_per_s": 0.77, "isochoric_heat_capacity_MJ_per_m3_K": 2.85, "heat_carriers": {"median_free_path_nm": 9.0, "median_speed_km_per_s": 2.8, "median_lifetime_ps": 2.9, "percent_of_heat_capacity_that_carries_half_the_heat": 0.78}, "frequency_below_which_heat_is_carried_cm-1": {"50%": 57, "90%": 252}, "percent_of_heat_by_frequency_cm-1": {"0 to 50": 44, "50 to 100": 26, "100 to 150": 9, "150 to 200": 6, "200 to 250": 5, "250 to 300": 3, "300 to 350": 1, "350 to 400": 0, "400 to 450": 1, "over 450": 4}, "percent_of_heat_by_branch": {"1": 21, "2": 29, "3": 16, "4": 3, "5": 3, "6": 1, "7 to 57": 27}, "modes_that_carry_the_most_heat": [{"branch": 3, "at": "q = (1/9, 0, 0)", "equivalent_wavevectors": 2, "frequency_cm-1": 44, "speed_km_per_s": 5.7, "lifetime_ps": 9.4, "percent_of_heat": 3.7}, {"branch": 3, "at": "q = (0, 1/7, 0)", "equivalent_wavevectors": 2, "frequency_cm-1": 48, "speed_km_per_s": 6.3, "lifetime_ps": 7.6, "percent_of_heat": 3.4}, {"branch": 2, "at": "q = (0, 0, 1/5)", "equivalent_wavevectors": 2, "frequency_cm-1": 32, "speed_km_per_s": 3.4, "lifetime_ps": 17, "percent_of_heat": 2.8}, {"branch": 2, "at": "q = (1/9, 0, 0)", "equivalent_wavevectors": 2, "frequency_cm-1": 27, "speed_km_per_s": 3.5, "lifetime_ps": 16, "percent_of_heat": 2.5}, {"branch": 2, "at": "q = (0, 1/7, 1/5)", "equivalent_wavevectors": 2, "frequency_cm-1": 32, "speed_km_per_s": 3.7, "lifetime_ps": 12, "percent_of_heat": 2.3}, {"branch": 3, "at": "q = (0, 1/7, 1/5)", "equivalent_wavevectors": 2, "frequency_cm-1": 49, "speed_km_per_s": 5.6, "lifetime_ps": 5.0, "percent_of_heat": 2.2}, {"branch": 2, "at": "q = (0, 1/7, 0)", "equivalent_wavevectors": 2, "frequency_cm-1": 27, "speed_km_per_s": 3.6, "lifetime_ps": 13, "percent_of_heat": 2.0}, {"branch": 1, "at": "q = (0, 1/7, 0)", "equivalent_wavevectors": 2, "frequency_cm-1": 19, "speed_km_per_s": 2.5, "lifetime_ps": 26, "percent_of_heat": 1.8}], "heat_capacity_weighted_anharmonic_linewidth_percent_of_frequency": 4.9, "cubic_forces_at_classical_thermal_displacements_percent_of_harmonic": 21, "four_phonon_percent_of_heat_carrying_phonons_scattering": 26, "tunnelling_percent_of_conductivity": 31}, "structure": {"cell": {"a": 4.921, "b": 7.207, "c": 7.931, "alpha": 66.37, "beta": 87.04, "gamma": 77.26}, "sites": [["Y", "2i", 0.0462, 0.7693, 0.4522], ["Cu", "1a", 0, 0, 0], ["Ge", "2i", 0.4201, 0.3829, 0.7954], ["Ge", "2i", 0.4597, 0.1673, 0.2221], ["O", "2i", 0.2168, 0.4232, 0.6074], ["O", "2i", 0.2272, 0.0656, 0.388], ["O", "2i", 0.2532, 0.7743, 0.1916], ["O", "2i", 0.2483, 0.0067, 0.7982], ["O", "2i", 0.2654, 0.3049, 0.0102], ["O", "2i", 0.4163, 0.6551, 0.7142]], "relaxed_in": "r²SCAN", "starting_structure": "a calculated one from the Open Quantum Materials Database"}, "ground_state": {"method": "r²SCAN", "program": "dft", "energy_above_hull_meV_per_atom": 25, "magnetic_order": "ferromagnetic", "kind_of_order_is_decided_in_this_method": false}, "notes_on_the_results": {"notes": ["It is 2.10 in the plane of a and b, and 2.10 along c, and its principal values are 1.86, 2.20 and 2.49.", "The direction of the lowest principal value lies 38° from b.", "The conductivity would be 29% higher without four-phonon scattering, and unchanged in the relaxation-time approximation.", "Our own correction for the longest sound waves, which phono3py's mesh samples poorly, gives 11% of the conductivity.", "The grains' walls are taken to scatter every phonon. The conductivity in grains includes 0.67 W/(m K) of tunnelling, which was calculated again with the walls' scattering added to the modes' widths.", "Tunnelling isn't calculated again for the mean values without four-phonon scattering and with one isotope of each element, but is held at 0.67 W/(m K).", "By the fitted force constants, the lowest optical mode at Γ is 82 cm⁻¹, with 46% of its kinetic energy on Ge (27% on Ge1 and 18% on Ge2), 33% on O and 22% on Y; and the lowest mode of the waves that double the cell, at q = (0, 1/2, 0), is 44 cm⁻¹, with 34% of its kinetic energy on Ge (18% on Ge2 and 16% on Ge1), 27% on O, 26% on Y and 14% on Cu. A mode can be low because its atoms are heavy, so these shares needn't show which atom is held most loosely.", "At 600 K its phonons are strongly damped. Heat then also shifts their frequencies, which is left out, and can change the value by a third or more.", "A separate calculation of its harmonic spectrum, by frozen waves, found no imaginary mode at its own wavevectors.", "The remaining notes are on the crystal's structure and ground state.", "The magnetic order is undecided, since the lowest states are too close to rank with confidence.", "The gap depends on the order: in r²SCAN and on the same k-points, another state, with opposed spins and no net moment, has a gap that is 0.08 eV wider.", "Without a U, the gap in r²SCAN of a compound with moments on an open d shell can be several times too narrow."]}, "run_times": {"this_property": ["Drawing of randomly displaced supercells: 5 s on 4 vCPUs (Intel Xeon).", "r²SCAN single point, 55 runs (spin-polarised): from 15 s (57 atoms, 2×2×2 k-mesh) to 2.1 min (95 atoms, 18 k-points) on 16 vCPUs, summing to 40 min.", "r²SCAN single point, 85 runs (spin-polarised): from 34 s (57 atoms, 2×2×2 k-mesh) to 4.7 min (95 atoms, 6 k-points) on 4 vCPUs, summing to 2.6 h.", "r²SCAN single point, 6 runs (spin-polarised): from 3 s (95 atoms, 4 k-points) to 4 s (95 atoms, 8 k-points) on one H100 GPU, summing to 24 s.", "PBEsol+U single point, 5 runs (19 atoms, spin-polarised): from 13 s (45 k-points) to 90 s (160 k-points) on 4 vCPUs, summing to 2.4 min.", "PBEsol+U search for the lowest filling of the orbitals, 2 runs (19 atoms, 12 k-points, spin-polarised, light settings): 10 to 15 s each on 4 vCPUs.", "PBEsol+U relaxation (19 atoms, 45 k-points, spin-polarised, 7 steps): 5 s on one H100 GPU.", "PBEsol+U single point with band energies, 3 runs (19 atoms, 160 k-points, spin-polarised): from 38 s (bands at 30 k-points) to 2.7 min (bands at 160 k-points) on 4 vCPUs, summing to 4.3 min.", "PBEsol+U DFPT permittivity and Born charges with their ground state (19 atoms, 72 k-points, 288-point k-mesh for the field's response in a reduced basis, spin-polarised): 3.2 min on one H100 GPU.", "phono3py and FourPhonon, phonon Boltzmann transport with three-phonon scattering and randomly sampled four-phonon processes, after a fit of force constants to given forces (19 atoms, 315 three-phonon q-points): 14 min on 16 vCPUs (AMD EPYC).", "Together these used 25 vCPU-hours and 3.6 min of an H100."]}}